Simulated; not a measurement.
{"formula": "Sr3Te4O11", "space_group": "P-1", "property": "spin–orbit splittings at the band edges", "method": {"name": "r²SCAN with spin–orbit coupling", "program": "dft", "known_error": "In our tests on 11 semiconductors with no atom heavier than tellurium, r²SCAN's split-off energies were typically 5% under the measured ones (in Carrier and Wei, arXiv:cond-mat/0403409), while its gaps are usually too narrow, and its spin splittings have had only one test against measurement (Sakano et al., arXiv:1205.3005)."}, "notes": ["The bands, and so the gap, were made self-consistent with spin–orbit coupling, with no atom moved.", "The crystal has an inversion, which with time reversal keeps every level twofold, so no band's spins are split.", "Coordinates of k are in the reciprocal axes of the conventional cell.", "The remaining notes are on the crystal's structure and ground state.", "A measured crystal that otherwise matches it is reported with a distortion to a lower symmetry, which the calculated one lacks.", "The gap in r²SCAN is typically 20 to 30% too narrow, by our tests."], "structure": {"cell": {"a": 7.538, "b": 9.309, "c": 9.587, "alpha": 97.95, "beta": 109.67, "gamma": 101.83}, "sites": [["Sr", "2i", 0.1367, 0.4201, 0.1778], ["Sr", "2i", 0.2956, 0.5413, 0.6155], ["Sr", "2i", 0.3093, 0.0316, 0.1189], ["Te", "2i", 0.0139, 0.7521, 0.2736], ["Te", "2i", 0.0769, 0.8592, 0.7005], ["Te", "2i", 0.4596, 0.196, 0.547], ["Te", "2i", 0.4966, 0.6899, 0.0393], ["O", "2i", 0.0084, 0.9363, 0.8595], ["O", "2i", 0.0261, 0.649, 0.0989], ["O", "2i", 0.0474, 0.605, 0.3857], ["O", "2i", 0.1679, 0.2853, 0.4055], ["O", "2i", 0.1989, 0.7254, 0.7984], ["O", "2i", 0.2976, 0.3592, 0.8088], ["O", "2i", 0.3085, 0.8617, 0.3331], ["O", "2i", 0.3968, 0.3185, 0.1101], ["O", "2i", 0.4296, 0.1014, 0.8945], ["O", "2i", 0.4396, 0.597, 0.3732], ["O", "2i", 0.4795, 0.8091, 0.6243]], "relaxed_in": "r²SCAN", "starting_structure": "a measured one from the Crystallography Open Database"}, "values": {"r²SCAN_gap_without_the_coupling_eV": 3.62, "r²SCAN_gap_with_the_coupling_eV": 3.6, "valence_top_at": "near k = (0.19, −0.44, 0.27)", "conduction_bottom_at": "near k = (0, 0.29, −0.29)", "valence_spin_splitting_meV": 0, "valence_spin_splitting_coefficient_α_eV_Å": 0, "conduction_spin_splitting_meV": 0, "conduction_spin_splitting_coefficient_α_eV_Å": 0}, "ground_state": {"method": "r²SCAN", "program": "dft", "energy_above_hull_meV_per_atom": 0, "magnetic_order": "none"}, "notes_on_the_results": {"notes": ["Without the coupling, neither edge is a threefold level that lies clear of the other bands, so no split-off energy is given.", "The remaining notes are on the crystal's structure and ground state.", "The crystal's relaxation began in space group P1 with 36 atoms in the primitive cell, and ended within 0.03 Å of the higher symmetry of space group P-1."]}, "run_times": {"this_property": ["r²SCAN+SOC single point with band energies (36 atoms, 18 k-points, with a search for the band edges over many further k-points): 68 s on 16 vCPUs (AMD EPYC)."]}}